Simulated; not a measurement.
{"formula": "Na3PaF8", "space_group": "I4/mmm", "property": "electric field gradients and quadrupole couplings", "method": {"name": "r²SCAN", "program": "dft", "known_error": "In our tests on 74 crystals, 83 quadrupole couplings of various elements lay typically 10% from the measured ones, and within 25% four times in five, though small ones can be far off."}, "notes": ["The gradients are for atoms at rest. Vzz is the tensor's principal value of largest size. A coupling is the size of eQVzz/h, for the isotope's tabulated quadrupole moment Q (Stone, IAEA, INDC(NDS)-0833, 2021). A site's number counts its element's sites in the structure's order. The gradients are calculated with harder PAW data than usual, which can change the gradients at elements other than Pa by about a tenth.", "Spin–orbit coupling is left out, which can move the gradients at and beside Pa. In our tests it moved some heavy elements' by next to nothing, and Bi's in Bi₂Se₃ by over half.", "The remaining notes are on the crystal's structure and ground state.", "Few compounds of Pa have been made, so a missing competing phase is likelier than usual.", "Where empty 5f levels set the gap, that in r²SCAN can be far narrower than a hybrid functional's, and we haven't tested it against measurement.", "With spin–orbit coupling a gap in r²SCAN is usually too narrow, so it needn't be nearer the real one than the gap without."], "structure": {"cell": {"a": 5.423, "c": 10.817}, "sites": [["Na", "2a", 0, 0, 0], ["Na", "4d", 0, 0.5, 0.25], ["Pa", "2b", 0, 0, 0.5], ["F", "16m", 0.2351, 0.2351, 0.3822]], "relaxed_in": "r²SCAN", "starting_structure": "a measured one from the Crystallography Open Database"}, "values": {"sites": {"Na1": {"Vzz_1e21_V_per_m2": 0.21, "asymmetry": 0.0, "isotope": "23Na", "quadrupole_coupling_size_MHz": 0.525, "highest_NQR_line_MHz": 0.263}, "Na2": {"Vzz_1e21_V_per_m2": -0.081, "asymmetry": 0.0, "isotope": "23Na", "quadrupole_coupling_size_MHz": 0.204, "highest_NQR_line_MHz": 0.102}, "Pa": {"Vzz_1e21_V_per_m2": 0.012, "asymmetry": 0.0, "Vzz_axis": "along c"}, "F": {"Vzz_1e21_V_per_m2": 4.5, "asymmetry": 0.0}}}, "ground_state": {"method": "r²SCAN", "program": "dft", "energy_above_hull_meV_per_atom": 0, "magnetic_order": "none"}, "run_times": {"this_property": ["r²SCAN single point with electric field gradients (12 atoms, 245 k-points, 800 eV cutoff): 24 s on 4 vCPUs (AMD EPYC)."]}}